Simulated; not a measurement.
{"formula": "Ce2AuSi3", "space_group": "P-6m2", "property": "plasma frequency and Fermi velocity", "method": {"name": "r²SCAN", "program": "The DFT code and BoltzTraP2 26.3.1", "known_error": "In our tests on 28 metals, its plasma frequencies missed the measured ones by 13% in the median and were mostly too high, most of all in the magnets Fe and FeSn, at 1.7 and 2.6 times the measured."}, "notes": ["BoltzTraP2 interpolated the bands from 2432 irreducible k-points. The sums over the Fermi surface are at 300 K, without spin–orbit coupling, averaged over magnetic domains. The plasma frequency is Drude's, unscreened. All electrons are taken to have one mean free path λ, which isn't calculated. Correlations that make electrons heavier are left out.", "These are the figures of the magnetic order that is given, and can change much with that order.", "Where Ce's 4f states lie at the Fermi level, their correlation can make the real velocity and plasma frequency far lower.", "The remaining notes are on the crystal's structure and ground state.", "r²SCAN leaves the 4f electron of trivalent Ce at the Fermi level, which can make an insulator a metal. A partly filled 4f shell has several states in r²SCAN, and a calculation can end in one that is up to 0.1 eV per atom above the lowest.", "r²SCAN can give a metal moments that are too large, or that the real one lacks, and can choose the wrong order."], "caution": "The crystal's structure or ground state is in some doubt; see the notes after the results.", "structure": {"cell": {"a": 4.202, "c": 8.38}, "sites": [["Ce", "2g", 0, 0, 0.2553], ["Au", "1c", "1/3", "2/3", 0], ["Si", "1d", "1/3", "2/3", 0.5], ["Si", "1e", "2/3", "1/3", 0], ["Si", "1f", "2/3", "1/3", 0.5]], "relaxed_in": "r²SCAN", "starting_structure": "a calculated one, made by putting other elements into a structure from the Materials Project or the Crystallography Open Database and relaxing it with the learned potential PET-OMat"}, "values": {"plasma_frequency_eV": 2.02, "rms_fermi_velocity_1e5_m_per_s": 1.72, "resistivity_times_mean_free_path_1e-16_ohm_m2": 27.4, "lowest_plasma_frequency_eV": 1.56, "highest_plasma_frequency_eV": 2.22, "resistivity_times_mean_free_path_along_best_axis_1e-16_ohm_m2": 25.1, "resistivity_times_mean_free_path_along_worst_axis_1e-16_ohm_m2": 33.5}, "ground_state": {"method": "r²SCAN", "program": "dft", "energy_above_hull_meV_per_atom": 54, "magnetic_order": "antiferromagnetic", "kind_of_order_is_decided_in_this_method": false}, "notes_on_the_results": {"notes": ["The plasma frequency is 2.22 eV in the ab plane and 1.56 along c, with a root mean square of 2.02. On their own k-mesh, these sums have 1.13 states per eV and atom at the Fermi level.", "The resistivity times λ is 25.1 × 10⁻¹⁶ Ω m² in the ab plane and 33.5 along c, with a harmonic mean of 27.4.", "The remaining notes are on the crystal's structure and ground state.", "The crystal lies 54 meV per atom above another structure of this formula, one from OQMD in space group Fmmm.", "The magnetic order is undecided, since the lowest states are too close to rank with confidence."]}, "run_times": {"this_property": ["r²SCAN single point with band energies, 13 runs (12 atoms, 432 k-points, spin-polarised): from 88 s (bands at 360 k-points) to 5.3 min (bands at 476 k-points) on 16 vCPUs (Intel Xeon), summing to 32 min.", "BoltzTraP2, band interpolation and Boltzmann transport, 5 runs (12 atoms, 20 bands): from 3 s (69 irreducible k-points) to 37 s (2,432 irreducible k-points) on 4 vCPUs (AMD EPYC), summing to 57 s.", "Together these used 8.5 vCPU-hours."]}}